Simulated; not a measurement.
{"step": "Ru(CO)* → Ru* + CO*", "face": "CsCl-type RuSi(110)", "about": "Part of a network of reactions for the thermal atomic layer deposition of RuSi on itself. The slab was cut from the crystal at rev-vdW-DF2's lattice (a = 2.931 Å), and is 6.3 Å thick, with its lowest 50% of atoms held and Ru and Si outermost. In rev-vdW-DF2 it had the lowest surface energy of 8 endings of 5 low-index faces that aren't polar, each in its smallest cell, at chemical potentials midway between those of the film's equilibria with its two neighbouring solids. In rev-vdW-DF2's tests of this slab with Cl, CO and an adatom, a finer k-mesh than the energies' moved an energy of adsorption by up to 0.03 eV (1.5%), a wider cell (where the site was the same) by 0.02 eV (1.1%), and more held layers by 0.04 eV (2.2%), where the percentages are of those energies' mean size. The film is taken to be this form of the crystal, though it may grow in another, or be amorphous.", "method": "Plane-wave PAW DFT in our DFT code. rev-vdW-DF2 made the structures and vibrations, from starts that learned potentials proposed, and r²SCAN+rVV10, optB88-vdW and RPBE are single points on those structures. optB88-vdW is close kin to rev-vdW-DF2, so their agreement shows little, and RPBE has no dispersion, so it binds large fragments too weakly. A star marks what is adsorbed. Each fragment is alone in its cell on a clean face, where a film that grows is crowded and rough. Energies are electronic, with no zero-point energy unless they say so. The slab is Ru32Si32, with its lowest 32 atoms held, in a cell of 0.97 nm² by 22.5 Å, with a dipole correction. Its k-mesh is 2×2 shifted for structures and 3×3 for energies, which are extrapolated from a Gaussian smearing of 0.2 eV. Each energy had a search for lower electronic states. rev-vdW-DF2's also tested for a magnet, and the other methods have spin only where it found one. Wavenumbers are with the slab held still, so by the reduced mass the stretch of a bond to one of its atoms is too low, by up to about half where that atom is much the lighter. Reactants and products are each at their lowest found, and apart, from runs that aren't among those timed here. Atoms count as bonded within 1.22 times the sum of their covalent radii plus 0.1 Å, and hollows of different stacking aren't told apart.", "search": "The learned potential PET-MAD began 18 scans and 40 guesses with the bonds half made, and refined the lowest, which it also tried at 24 other places. Another learned potential climbed from 32 copies of the lowest tops. DFT tried 3 of the lowest paths, and a lower one may exist. Moves between sites and conformers are taken to be faster than the step. One calculator jumped between all these structures, which is the likely cause of any warning on its trajectory's energy.", "known_errors": ["Against 15 barriers of small molecules on Ru, Rh, Ir and NiAl, derived from measurements (three are those of functionals that match molecular beams, one of them RPBE), the mean absolute error was 0.41 eV (46% of the mean size) in rev-vdW-DF2, 0.50 (55%) in r²SCAN+rVV10, 0.35 (39%) in optB88-vdW and 0.16 (18%) in RPBE. On average rev-vdW-DF2 put the 7 from the gas 0.56 eV (77%) too low, the 5 splittings on the surface 0.29 eV (31%) too low and the 3 recombinations 0.28 eV (22%) too high. In rev-vdW-DF2, 29 differences between them of over 0.2 eV (0.87 on average) were 58% off, and 86% had the right sign. So rev-vdW-DF2 missed our pass mark (0.2 eV and 25%, with differences under 50% off and 85% right in sign). RPBE met it. Trends between faces are barely tested. No measured case had a halogen, a precursor or a large ligand, or was on Mo or a silicide.", "In all 26 whole reactions that were checked against tabulated enthalpies (of metal halides, carbonyls and RuO₄), all four methods put the way from the gaseous precursor to the film too far uphill, by a mean 1.6 to 1.9 eV a molecule (47% to 57% of the mean size). Their spread doesn't show this error, and how it's shared among the steps is unknown.", "A random 162 steps were searched again on PET-MAD alone, about three times as hard and from another seed. In rev-vdW-DF2 its top was over 0.1 eV lower (about 14% of a typical barrier) in 24, and that much higher in 11. Only 10 of the lower ones were converged saddles that lead to the products, and those were at most 0.5 eV lower.", "As a test of the program alone, VASP made r²SCAN+rVV10 single points on the same structures for 1099 steps of smaller fragments without spin. Its barriers differed from our DFT code's by a mean 0.004 eV (0.6% of their mean size), and by at most 0.03."], "outcome": "The top is a saddle that was converged on DFT's forces, with a negative curvature along its mode. DFT relaxations from its two sides gave the structures before and after it. Those could stop at 0.05 eV/Å, so either may be a shelf and no true minimum.", "top_above_the_reactants_eV": {"rev-vdW-DF2": 0.47, "r²SCAN+rVV10": 0.52, "optB88-vdW": 0.52, "RPBE": 0.7, "range": "0.23 eV, 42% of their mean size (0.05 eV without RPBE)"}, "reaction_energy_eV": {"rev-vdW-DF2": 0.25, "r²SCAN+rVV10": 0.13, "optB88-vdW": 0.26, "RPBE": 0.28, "range": "0.15 eV, 65% of their mean size (0.13 eV without RPBE)", "signs": "agree"}, "rates": {"about": "By transition-state theory, at kT/h over the highest in free energy of the top and the two sides, with no tunnelling, diffusion or count of equivalent paths. Where two fragments meet, a constant is per site, and is to be multiplied by both coverages. The adsorbate's atoms vibrate harmonically on a rigid slab, with imaginary modes and those under 50 cm⁻¹ raised to that, which understates the entropy of what is loosely bound.", "°C": [200, 300, 400], "forward": {"rev-vdW-DF2_zero_point_change_to_the_top_eV": -0.03, "rev-vdW-DF2_prefactor_over_the_top_at_300_°C_per_s": "1.4e+12", "log10_rate_constant_per_s": {"rev-vdW-DF2": [7.4, 8.2, 8.8], "r²SCAN+rVV10": [6.9, 7.8, 8.5], "optB88-vdW": [6.9, 7.8, 8.5], "RPBE": [5.0, 6.3, 7.1], "range": [2.4, 1.9, 1.7], "range_without_RPBE": [0.5, 0.4, 0.3]}}, "backward": {"rev-vdW-DF2_zero_point_change_to_the_top_eV": -0.03, "rev-vdW-DF2_prefactor_over_the_top_at_300_°C_per_s": "1.3e+12", "log10_rate_constant_per_s": {"rev-vdW-DF2": [10.1, 10.5, 10.7], "r²SCAN+rVV10": [8.3, 9.0, 9.5], "optB88-vdW": [9.7, 10.1, 10.4], "RPBE": [8.0, 8.7, 9.3], "range": [2.1, 1.8, 1.4], "range_without_RPBE": [1.8, 1.5, 1.2]}}}, "in_rev-vdW-DF2": {"apart": {"Ru(CO)*": "Ru to 2 Ru and 2 Si", "Ru*": "Ru to 2 Ru and 2 Si", "CO*": "C to 1 Ru"}, "along_the_path": {"before": {"eV_against_the_top_on_the_structures_mesh": -0.12, "parting_Ru1–C2_Å": 2.04, "bonded": "Ru to 2 Ru and 2 Si; C to 2 Ru"}, "top": {"eV_against_the_top_on_the_structures_mesh": 0.0, "parting_Ru1–C2_Å": 2.37, "bonded": "Ru to 2 Ru and 2 Si; C to 1 Ru"}, "after": {"eV_against_the_top_on_the_structures_mesh": -0.17, "parting_Ru1–C2_Å": 3.59, "bonded": "Ru to 2 Ru and 2 Si; C to 1 Ru"}}, "at_the_top": {"bonds_to_the_slab_Å": {"Ru1–Si(s)": [2.22, 2.32], "Ru1–Ru(s)": [2.6, 2.88], "C2–Ru(s)": [1.93]}, "own_bonds_Å": {"Ru1–C2": 2.37, "Ru1–O3": 2.35, "C2–O3": 1.19}, "bader_charge_e": -0.9, "bader_charges_e": {"Ru1": -0.5, "C2": 0.72, "O3": -1.12}, "work_function_eV": {"clean": 5.14, "with_it": 5.03}, "d_band_centre_of_the_bonded_atoms_when_clean_eV": -1.33, "largest_move_of_a_slab_atom_Å": 0.29, "wavenumbers_cm-1": "135i 89 107 160 202 268 374 386 1724", "structure_Å": "Ru1 0.00 0.00 1.54; C2 0.13 -2.36 1.75; O3 0.22 -1.93 2.86; Si(s) 0.89 1.63 0.15; Si(s) -1.14 -0.89 -0.14; Ru(s) 1.77 -0.91 -0.14; Ru(s) -1.76 1.56 -0.13; Ru(s) 0.03 -3.23 0.03"}}, "run_times": ["a search for a fragment's poses with the learned potential PET-MAD (67 atoms): 320 s on 16 vCPUs (AMD EPYC).", "a search for a step's saddles with the learned potential PET-MAD (67 atoms): 908 s on 16 vCPUs (AMD EPYC).", "rev-vdW-DF2 search for a saddle and its ends in our DFT code, with the learned potential PET-MAD choosing the steps, 2 runs (67 atoms): 448 to 511 s each on 16 vCPUs (AMD EPYC).", "rev-vdW-DF2 relaxation of a slab in our DFT code (64 atoms): 22 s on 16 vCPUs (AMD EPYC).", "rev-vdW-DF2 single point on a slab in our DFT code, with a search for lower electronic states, 3 runs (64 to 67 atoms): 13 to 273 s each on 16 vCPUs (AMD EPYC).", "r²SCAN+rVV10 single point on a slab in our DFT code, with a search for lower electronic states, 2 runs (64 to 67 atoms): 57 to 147 s each on 16 vCPUs (AMD EPYC).", "optB88-vdW single point on a slab in our DFT code, with a search for lower electronic states, 2 runs (64 to 67 atoms): 25 to 44 s each on 16 vCPUs (AMD EPYC).", "RPBE single point on a slab in our DFT code, with a search for lower electronic states, 2 runs (64 to 67 atoms): 15 to 33 s each on 16 vCPUs (AMD EPYC).", "searches for saddles and their ends with a learned potential, and not DFT (67 atoms): 35 s on one shared H100.", "rev-vdW-DF2 force constants of an adsorbate by finite differences in our DFT code (67 atoms): 237 s on 16 vCPUs (AMD EPYC)."]}